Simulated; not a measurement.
{"formula": "MgCu4Zn8", "space_group": "I4/mmm", "property": "plasma frequency and Fermi velocity", "method": {"name": "r²SCAN", "program": "The DFT code and BoltzTraP2 26.3.1", "known_error": "In our tests on 28 metals, its plasma frequencies missed the measured ones by 13% in the median and were mostly too high, most of all in the magnets Fe and FeSn, at 1.7 and 2.6 times the measured."}, "notes": ["BoltzTraP2 interpolated the bands from 1881 irreducible k-points. The sums over the Fermi surface are at 300 K, without spin–orbit coupling. The plasma frequency is Drude's, unscreened. All electrons are taken to have one mean free path λ, which isn't calculated. Correlations that make electrons heavier are left out."], "values": {"plasma_frequency_eV": 5.04, "rms_fermi_velocity_1e5_m_per_s": 8.78, "resistivity_times_mean_free_path_1e-16_ohm_m2": 18.9, "lowest_plasma_frequency_eV": 5.02, "highest_plasma_frequency_eV": 5.04, "resistivity_times_mean_free_path_along_best_axis_1e-16_ohm_m2": 18.7, "resistivity_times_mean_free_path_along_worst_axis_1e-16_ohm_m2": 19.2}, "structure": {"cell": {"a": 8.545, "c": 4.924}, "sites": [["Mg", "2a", 0, 0, 0], ["Cu", "8f", 0.25, 0.25, 0.25], ["Zn", "8i", 0.3451, 0, 0], ["Zn", "8j", 0.283, 0.5, 0]], "relaxed_in": "r²SCAN", "starting_structure": "a calculated one from the Alexandria database"}, "ground_state": {"method": "r²SCAN", "program": "dft", "energy_above_hull_meV_per_atom": 22, "magnetic_order": "none"}, "notes_on_the_results": {"notes": ["The plasma frequency is 5.04 eV in the ab plane and 5.02 along c, with a root mean square of 5.04. On their own k-mesh, these sums have 0.17 states per eV and atom at the Fermi level.", "The resistivity times λ is 18.7 × 10⁻¹⁶ Ω m² in the ab plane and 19.2 along c, with a harmonic mean of 18.9."]}, "run_times": {"this_property": ["r²SCAN single point with band energies (13 atoms, 256 k-points, bands at 51 k-points): 26 s on 4 vCPUs (AMD EPYC).", "r²SCAN single point with band energies, 9 runs (13 atoms, 256 k-points): from 12 s (bands at 120 k-points) to 31 s (bands at 940 k-points) on 16 vCPUs (AMD EPYC), summing to 3.5 min.", "BoltzTraP2, band interpolation and Boltzmann transport, 5 runs (13 atoms): from 13 s (8 bands, 51 irreducible k-points) to 30 s (9 bands, 1,881 irreducible k-points) on 4 vCPUs (Intel Xeon), summing to 87 s.", "Together these used 63 vCPU-minutes."]}}